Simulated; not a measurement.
{"formula": "Cd2BeO3", "space_group": "Cmc2_1", "property": "point defect", "of": {"defect": "Li on Be's site"}, "method": {"name": "DD-RSH-CAM supercell at one k-point, with the atoms held where r²SCAN left them after a search in PBEsol, and corrected for its size", "program": "VASP 6.6.1, with our DFT code for the band gap and the permittivities, and pydefect 0.10.1 for the correction", "known_error": "Four deep acceptors' levels were 0.4 to 1.2 eV deeper than measured."}, "notes": ["Charges from +1 to −1 were calculated, in a supercell of 72 atoms whose images lie 9.9 Å apart. There, at one mean-value k-point, away from Γ, VASP relaxed nine defect structures with PBEsol, and then, with r²SCAN, the best at each charge that the defect held. A relaxation stops, often at its first step in the second functional, once it is predicted to gain under 4 meV more in the first or 8 meV in the second, and that gain is counted. One that runs out of steps may have up to 50 meV left. The size correction (after Kumagai and Oba) uses a static permittivity of 9.6 to 14.1 by axis.", "VASP then ran DD-RSH-CAM on four of the defect's structures and on the perfect cell, with the atoms held. Those are the states that were stable in r²SCAN or might become so, and the hybrid hasn't tested any other charge. The valence-band top is the perfect cell's highest level, moved by r²SCAN's step from its k-point to the true top, and the gap of 3.1 eV is DD-RSH-CAM's by our DFT code. DD-RSH-CAM's share of exact exchange falls from 100% at short range to 22% at long range, which is the inverse of the crystal's electronic permittivity, and is half way between at 0.3 Å.", "This Li has no valence electron left to give once the defect's charge is −1, so at +1 the further holes are on the host's atoms. Only the nearest neighbours are listed, so longer bonds may be left out.", "In our tests on nine oxides of Zn, Cd or main-group metals, DD-RSH-CAM's gap was always wider than the measured one, by 0.7 eV on average. So this gap may be too wide, and levels may lie nearer one edge or both than is given.", "The remaining notes are on the crystal's structure and ground state.", "The gap of an oxide of Zn, Cd, In or tetravalent Sn in r²SCAN is often half the real one."], "caution": "Some of these results are doubtful; see the notes after them.", "structure": {"cell": {"a": 10.066, "b": 5.78, "c": 4.972}, "sites": [["Cd", "8b", 0.1554, 0.186, 0], ["Be", "4a", 0, 0.3484, 0.4795], ["O", "4a", 0, 0.4127, 0.1562], ["O", "8b", 0.1367, 0.1936, 0.5453]], "relaxed_in": "r²SCAN", "starting_structure": "a calculated one from the Alexandria database"}, "values": {"host_band_gap_eV": 3.1, "stable_charges": [1, -1], "further_charges_may_be_stable": true, "transition_levels": [{"charges": "+1/-1", "above_valence_band_eV": 1.46, "below_conduction_band_eV": 1.64}]}, "ground_state": {"method": "r²SCAN", "program": "our DFT code", "energy_above_hull_meV_per_atom": 82, "magnetic_order": "none"}, "notes_on_the_results": {"notes": ["As the Fermi level rises through the gap, the defect's charge goes from +1 to −1. (+1/−1) lies 1.46 eV above the valence-band top and 1.64 eV below the conduction-band bottom. It takes more than one electron at once, but there the charge 0 lies 0.09 eV higher, so near that a negative U isn't shown.", "Counting from the valence-band top, the study from r²SCAN's energies, in HSE06's gap of 2.1 eV, has (+1/0) unsettled at 0.49 eV; (0/−1) at 0.70 eV. That puts (0/−1) 1.44 eV below HSE06's conduction-band bottom. That study's energy at a charge of 0 isn't plain r²SCAN's, whose self-interaction tends to spread a carrier. The trapped hole's energy is taken from its orbital, as calculated in the same structure without that carrier.", "At a charge of −1, it has 4 O at 1.83 to 1.88 Å, where Be had 4 O at 1.64 to 1.67 Å. At a charge of +1, it has 4 O at 1.76 to 2.10 Å, where Be had 4 O at 1.64 to 1.67 Å, and lies 0.5 Å off the site, and one O atom has moved 1.1 Å off its site, and two O have formed a bond of 1.50 Å.", "At a charge of +1, DD-RSH-CAM leaves a force of 1.2 eV/Å, net of any in the perfect cell, on an atom, so that state might gain up to some tenths of an eV by relaxing. With self-interaction taken out, the study in r²SCAN traps a hole 0.70 eV from the valence-band top, at a charge of 0. Methods can differ by half an eV or more on such a carrier, even on one structure."]}, "run_times": {"this_property": ["Our DFT code, r²SCAN DFPT permittivity and Born charges with their ground state (12 atoms, 160 k-points, further k-points of its own for the field's response): 65 s on 16 vCPUs (AMD EPYC).", "Our DFT code, RPA@r²SCAN dielectric matrix at one q-point with its ground state (12 atoms, 4 k-points, 1,298 empty bands, 150 eV screening cutoff): 11 s on 16 vCPUs (AMD EPYC).", "Our DFT code, DD-RSH-CAM single point (12 atoms, 150 k-points): 42 s on 16 vCPUs (Intel Xeon 6975P-C).", "Our DFT code, DD-RSH-CAM's screened stand-in single point with band energies (12 atoms, 150 k-points, bands at 3 k-points): 1.8 min on 16 vCPUs (Intel Xeon).", "Our DFT code, r²SCAN single point (12 atoms, 72 k-points): 12 s on 4 vCPUs (Intel Xeon Platinum 8259CL).", "Our DFT code, HSE06 single point with band energies (12 atoms, 150 k-points, bands at 3 k-points): 47 s on 16 vCPUs (AMD EPYC).", "Our DFT code, r²SCAN single point with band energies (12 atoms, 150 k-points, bands at 4 k-points): 7 s on 4 vCPUs (AMD EPYC 9R45).", "Our DFT code, r²SCAN DFPT Γ-point phonons, permittivity and Born charges with their ground state (12 atoms, 160 k-points, further k-points of its own for the field's response): 1.7 min on 16 vCPUs (AMD EPYC).", "pydefect, finite-size charge corrections, 17 runs: 2 to 4 s each on 4 vCPUs, summing to 56 s.", "Its runs, timed or not, include those on the perfect crystal, and the semilocal search for the defect's structures."]}}